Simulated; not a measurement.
{"formula": "ZnSb2O4", "space_group": "P4_2/mbc", "property": "point defect", "of": {"defect": "interstitial O"}, "method": {"name": "r²SCAN supercell at one k-point, searched from several starting structures in PBEsol, relaxed in VASP, given its energies by single points in our DFT code, corrected for its size, and set against HSE06's band edges", "program": "VASP 6.6.1 for the supercells' structures, with our DFT code for their energies, our DFT code for the band edges and the permittivity, and pydefect 0.10.1 for the correction", "known_error": "This sort of defect wasn't checked systematically, but donors' levels deeper than 0.1 eV were 0.4 eV from measured ones on average, and anion vacancies' 0.6 eV; formation energies were 0.5 eV off for Schottky and Frenkel pairs, nearly all in halides, and a like calculation of neutral oxygen vacancies was 0.8 eV off. All those tests but the oxygen vacancies' had VASP's energies for the supercells, and not our DFT code's. The cells weren't relaxed again in our DFT code, which would usually change the energies only slightly. A capture's relaxation and emission peak are more sensitive to that."}, "notes": ["Charges from +2 to −2 were calculated, in a supercell of 56 atoms whose images lie 10.4 Å apart. There, at one mean-value k-point, away from Γ, VASP relaxed 16 defect structures with PBEsol, and then, with r²SCAN, the best at each charge that the defect held. A relaxation stops, often at its first step in the second functional, once it is predicted to gain under 4 meV more in the first or 8 meV in the second, and that gain is counted. One that runs out of steps may have up to 50 meV left. The size correction (after Kumagai and Oba) uses a static permittivity of 10.3 to 11.8 by axis.", "The remaining notes are on the crystal's structure and ground state.", "The gap in r²SCAN is typically 20 to 30% too narrow, by our tests."], "caution": "The crystal's structure or ground state is in some doubt; see the notes after the results.", "structure": {"cell": {"a": 8.559, "c": 5.949}, "sites": [["Zn", "4d", 0, 0.5, 0.25], ["Sb", "8h", 0.1633, 0.1782, 0], ["O", "8g", 0.1806, 0.6806, 0.25], ["O", "8h", 0.138, 0.4043, 0]], "relaxed_in": "r²SCAN", "starting_structure": "a measured one from the Crystallography Open Database"}, "values": {"host_band_gap_eV": 3.63, "stable_charges": [2, 0, -2], "further_charges_may_be_stable": true, "transition_levels": [{"charges": "+2/0", "above_valence_band_eV": 1.13, "below_conduction_band_eV": 2.5}, {"charges": "0/-2", "above_valence_band_eV": 2.19, "below_conduction_band_eV": 1.44}], "formation_energy_with_fermi_level_at_valence_band_top_eV": {"+2": -0.41, "+1": 1.01, "0": 1.86, "-2": 6.24}, "formation_energy_with_fermi_level_in_mid_gap_eV": 1.86, "growth_for_these_energies": {"favours_the_defect": "most", "chemical_potentials_from_elements_at_0_K_eV": {"O": -2.04}, "in_equilibrium_with": ["solid ZnSb₂O₆ from the Materials Project"]}, "opposite_growth": {"chemical_potentials_from_elements_at_0_K_eV": {"O": -2.36}, "in_equilibrium_with": ["elemental Sb", "solid ZnO from the Materials Project"], "adds_to_formation_energy_eV": 0.32}, "capture_of_a_carrier": {"charge_before": 2, "captures": "electron", "zero_phonon_line_eV": 2.2, "relaxation_energy_eV": 0.89, "mean_phonon_energy_meV": 51, "huang_rhys_factor": null, "classical_barrier_to_nonradiative_capture_eV": 0.49, "emission_peak_if_radiative_eV": 1.32, "emission_width_at_300_K_eV": 0.58}}, "ground_state": {"method": "r²SCAN", "program": "our DFT code", "energy_above_hull_meV_per_atom": 0, "magnetic_order": "none"}, "notes_on_the_results": {"notes": ["Aligned by the mean electrostatic potential, HSE06's valence-band top lies 0.43 eV below r²SCAN's, and its conduction-band bottom 0.18 eV above r²SCAN's, whose gap is 3.02 eV with the supercell's settings. These values leave out spin–orbit coupling, which hardly changes the ground state's gap. Unless it is said below, a deep level stays put while those edges move, so its depth changes by that edge's shift.", "The formation energies and levels are from single points in our DFT code with r²SCAN, at the same k-point, on the structures that VASP relaxed: the perfect cell's and the defect's at charges of +2, +1, 0, −1 and −2. The elements' energies are our DFT code's too, as the chemical potentials are. The structures, the spins, the orbitals that decide which states count, the trapped hole's binding and the relaxation that follows a capture are VASP's. So are r²SCAN's own gap and band edges above.", "The level (+2/0) takes more than one electron at once (negative U), and there the charge +1 lies 0.29 eV higher. The level (0/−2) is where those two charges cross, but the charge −1 may be stable between them, since the search for a trapped hole found only one that has at most a quarter of its orbital on any one atom, and whose depth this method can't give. Such a carrier can still be a small polaron that one atom shares with its neighbours. By r²SCAN or r²SCAN+rVV10, with the self-interaction taken out, most that we examined had over two thirds of their orbital on seven atoms. The charge of 0 may not be stable at all, since the state at a charge of −1 may lie lower.", "At a charge of −2, it has 2 Sb at 2.06 to 2.11 Å. At a charge of 0, it has 1 Sb at 1.85 Å. At a charge of +2, it has 2 Sb at 1.93 Å.", "From its element at 0 K, whatever else that would form, it costs 2.04 eV less.", "At a charge of +2 the defect can capture an electron from the conduction-band bottom, which frees 2.20 eV. The atoms then move, by 5.9 amu^½ Å in mass-weighted distance, and give 0.89 eV to phonons, so the emission peaks at 1.32 eV. Of that relaxation, 0.21 eV is the correction for the cell's size, mostly for the ions' polarisation beyond it. The motion and its forces are only those within the cell. By the forces that set off that motion, the phonons' mean energy is 51 meV, and so the Huang–Rhys factor is 17. That makes the band 0.50 eV wide at half its height in the cold, and 0.58 eV at 300 K. The two states' parabolas cross 0.49 eV up, which is the classical barrier to capture without light. Any error in HSE06's gap passes into these energies. This capture is at the level (+2/+1), 1.42 eV above the valence-band top and 2.20 eV below the conduction-band bottom. That isn't among the levels above, since the state at a charge of +1 misses being stable by 0.29 eV where it comes nearest. In that state, with one unpaired electron and 56% of the atoms' spin on two Sb and two O, it has 2 Sb at 1.99 Å. Stiff modes rule the phonons' mean energy, and far softer ones the atoms' motion, so that Huang–Rhys factor can't be trusted. In our tests in GaN, this method's emission peaks were 0.15 to 0.9 eV too low.", "These further numbers aren't settled. A state at a charge of −1 isn't counted, since a carrier might trap itself more deeply. If it is counted, then by r²SCAN's own states, at +2, +1, 0, −1 and −2, the metastable (−1/−2) lies 1.54 eV below the conduction-band bottom. At a charge of −1 the search for a trapped hole found one that is bound by 2.20 eV, but only 24% of it lies on its leading atom. The distortion that traps the hole costs 0.77 eV, so that its light would peak at 0.65 eV.", "O₂ is taken as no richer than at 1000 K and 1 bar, and all else is at 0 K. With the Fermi level less than 0.20 eV above the valence-band top, or less than 0.51 eV below the conduction-band bottom, its energy is below zero, so it would form until it had pushed the Fermi level back.", "Each charge's spin was chosen at a k-point that splits degenerate levels, and in PBEsol unless another came close there, so a higher one may be the true one. Only its likeliest places were calculated, so a lower one may have been missed. Only the nearest neighbours are listed, so longer bonds may be left out. HSE06 often makes so wide a gap too narrow, by a few tenths of an eV or, in the widest, by over 2 eV, so levels may lie further from one edge or both than is given, and one just inside the true gap may be missed. The edges' error also passes into the formation energies of charged states, and of those with a shallow or localised carrier.", "The remaining notes are on the crystal's structure and ground state.", "Learned potentials relaxed some other structures of this formula and put them higher, and DFT didn't calculate them, so one may still be lower."]}, "run_times": {"this_property": ["Our DFT code, r²SCAN single point (28 atoms, 24 k-points): 15 s on 4 vCPUs (AMD EPYC).", "Our DFT code, HSE06 single point with band energies (28 atoms, 16 k-points, bands at 2 k-points): 1.8 min on 16 vCPUs (AMD EPYC).", "Our DFT code, r²SCAN single point with band energies (28 atoms, 54 k-points, bands at 4 k-points): 21 s on 4 vCPUs (AMD EPYC).", "Our DFT code, r²SCAN DFPT Γ-point phonons, permittivity and Born charges with their ground state (28 atoms, 24 k-points, further k-points of its own for the field's response): 74 s on 16 vCPUs (AMD EPYC).", "pydefect, finite-size charge corrections, 25 runs: 2 to 3 s each on 4 vCPUs (AMD EPYC), summing to 59 s.", "Our DFT code, r²SCAN single point, 6 runs (1 k-point): from 16 s (56 atoms) to 28 s (57 atoms, spin-polarised, charged cell) on 4 vCPUs (Intel Xeon), summing to 2.0 min.", "Its runs, timed or not, include those on the perfect crystal, and any on an element, but not those behind its hull of competing phases."]}}